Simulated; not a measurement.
{"formula": "SiP2O7", "space_group": "P6_3/m", "property": "lattice thermal conductivity", "of": {"temperature_K": 300}, "method": {"name": "harmonic phonons by finite displacements in r²SCAN", "program": "Our DFT code for the forces and phonopy 4.13 for the interpolation, with our own scripts for the force constants and sums", "known_error": "In our tests of r²SCAN, 11 of 136 crystals with a measured structure had an imaginary mode, and in 7 crystals whose lowest mode was at 20i to 73i cm⁻¹, VASP's lay within 9 cm⁻¹ of it."}, "notes": ["The remaining notes are on the crystal's structure and ground state.", "A real form can lie above another if it is made at high pressure or temperature. DFT can also misrank two forms, as r²SCAN puts rutile above anatase, and hcp Co above bcc.", "The gap in r²SCAN is typically 20 to 30% too narrow, by our tests."], "caution": "Some of these results are doubtful; see the notes after them.", "structure": {"cell": {"a": 4.72, "c": 12.032}, "sites": [["Si", "2b", 0, 0, 0], ["P", "4f", "1/3", "2/3", 0.12], ["O", "2c", "1/3", "2/3", 0.25], ["O", "12i", 0.064, 0.3298, 0.086]], "relaxed_in": "r²SCAN", "starting_structure": "a calculated one from the Open Quantum Materials Database"}, "values": {"conductivity_W_per_m_K": null}, "ground_state": {"method": "r²SCAN", "program": "our DFT code", "energy_above_hull_meV_per_atom": 6, "magnetic_order": "none"}, "notes_on_the_results": {"notes": ["No conductivity was calculated, since the Boltzmann equation needs every phonon to be real.", "There are imaginary modes at 1 of the 5 wavevectors that were calculated. The lowest calculated mode is 37i cm⁻¹ at K. It has 83% of its kinetic energy on O and 11% on Si. O moves furthest. So the crystal would distort at 0 K, unless zero-point motion prevents it. Heat can make such a structure stable, which harmonic phonons can't show.", "The remaining notes are on the crystal's structure and ground state.", "The crystal lies 6 meV per atom above another structure of this formula, a measured one (COD 8103663) in space group P2_1/c."]}, "run_times": {"this_property": ["Our DFT code, r²SCAN single point, 2 runs (20 atoms): 11 s (72 k-points) and 11 s (54 k-points) on 4 vCPUs (AMD EPYC).", "Our DFT code, r²SCAN single point, 61 runs: from 8 s (20 atoms, 72 k-points) to 21 s (40 atoms, 36 k-points) on 16 vCPUs (AMD EPYC), summing to 14 min.", "Our DFT code, r²SCAN DFPT permittivity and Born charges with their ground state (20 atoms, 50 k-points, further k-points of its own for the field's response): 12 s on 16 vCPUs (AMD EPYC).", "phonopy, phonon spectrum and thermal properties from given force constants (20 atoms): 6 s on 4 vCPUs (AMD EPYC).", "phonopy, phonon density of states from given force constants (20 atoms): 3 s on 4 vCPUs (AMD EPYC).", "Together these used 3.9 vCPU-hours."]}}